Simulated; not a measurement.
{"formula": "HoFeO3", "space_group": "Pnma", "property": "relaxed structure and ground state", "method": {"name": "r²SCAN+U (U = 2.5 eV on Fe)", "program": "our DFT code", "in_general": "The crystal is relaxed with density functional theory in our DFT code, a plane-wave PAW code, using r²SCAN+U, with spin. That is r²SCAN, a meta-GGA functional, with Dudarev's U of 1.4 eV on Ti, 1 eV on V, 1 eV on Cr, 1.7 eV on Mn, 2.5 eV on Fe, 2.3 eV on Co, 2.4 eV on Ni, 2.7 eV on Mo and 3 eV on W. DFT starts from a learned potential's guess (PET-MAD or PET-OMat) where that lies near the starting structure, and from the starting structure too where the guess goes far. A few collinear magnetic orders are tried wherever a moment survives, and the relaxation keeps the starting symmetry unless such an order, or an order of the orbitals, lowers it. All this is at 0 K, for perfectly ordered crystals, without zero-point energy, spin–orbit coupling or long-range dispersion forces. Each U acts on the metal's d orbitals, made orthogonal to its neighbours' orbitals. Shinagawa et al. fitted the values to oxides' enthalpies and cathodes' voltages (2026, arXiv:2611.35542), and we refitted V's and Fe's to measured enthalpies, since theirs act on other orbitals and are too strong on these. With a U the d electrons can settle in several states, so our DFT code searches for the lowest within the cell. Where its orbitals have less symmetry than the crystal, the atoms are free to follow. Bonding puts some charge into orbitals that are formally empty, most often under 0.4 of an electron for each orbital and spin, but up to about 0.75 in those that point at the anions around trivalent or tetravalent Mn or Ni. So a d shell's printed occupations add up to more than its ion's count, by about 0.3 for a divalent ion in an oxide, 1 for a trivalent one, 2 for a tetravalent one, and 2 to 4.5 where it is formally empty.", "caveats": ["Holding 4f in the core leaves false steps in formation energy. Beyond La's own error against measurement, our sesquioxides in plain r²SCAN are bound too weakly by 0.4 eV for each Pr, 0.25 for Nd and 0.1 for Sm, and too strongly by up to 0.1 for Tb to Er and 0.2 for Tm.", "The steps are smaller in alloys. The energy above competing phases mostly cancels these steps. A frozen 4f shell overstates the lanthanides' contraction. In our r²SCAN tests against measured cells, insulators' volumes were typically 2% too large with Pr or Nd and 1 to 2% too small with Dy to Tm, against 0.5% too large with Y, La or Lu.", "The reference energies of O₂, F₂, Cl₂ and each metal with a U, and most values of U, were fitted to measured formation enthalpies, which may have included this crystal's.", "Iron's U was chosen here to suit measured enthalpies, one measured voltage and the measured band gap of Fe₂O₃.", "Our PAW files hold the 4f electrons of Ho in the core, as those of a trivalent ion, so its 4f moments and levels are left out unless a method treats that shell by name."]}, "notes": ["Ho is calculated as trivalent, with its 4f electrons held in the core, so their moment and levels are left out. Its PAW file is pslibrary's, regenerated by Quantum ESPRESSO 7.5's atomic code with an added f projector that was set by agreement with VASP.", "Holding 4f in the core leaves false steps in formation energy. Beyond La's own error against measurement, our sesquioxides in plain r²SCAN are bound too weakly by 0.4 eV for each Pr, 0.25 for Nd and 0.1 for Sm, and too strongly by up to 0.1 for Tb to Er and 0.2 for Tm. Gd's and Lu's, with 4f in the valence, are 0.15 and 0.2 too weak on that scale. The steps are smaller in alloys. The energy above competing phases mostly cancels these steps. A frozen 4f shell overstates the lanthanides' contraction. In our r²SCAN tests against measured cells, insulators' volumes were typically 2% too large with Pr or Nd and 1 to 2% too small with Dy to Tm, against 0.5% too large with Y, La or Lu."], "values": {"volume_Å3_per_atom": 11.14, "density_g_per_cm3": 8.01, "band_gap_eV": 2.7, "least_direct_gap_eV": 2.7, "magnetic_order_without_4f_moments": "antiferromagnetic", "net_spin_moment_without_4f_moments_μB_per_formula_unit": 0.0, "largest_atomic_spin_moment_without_4f_moments_μB": 3.93}, "structure": {"cell": {"a": 5.586, "b": 7.601, "c": 5.25}, "sites": [["Ho", "4c", 0.0706, 0.25, 0.4796], ["Fe", "4a", 0, 0, 0], ["O", "4c", 0.4574, 0.25, 0.6166], ["O", "8d", 0.1948, 0.5597, 0.6916]], "relaxed_in": "r²SCAN+U (U = 2.5 eV on Fe)", "starting_structure": "a measured one from the Crystallography Open Database", "before_relaxation": {"space_group": "Pnma", "cell": {"a": 5.591, "b": 7.602, "c": 5.278}, "sites": [["Ho", "4c", 0.068, 0.25, 0.4822], ["Fe", "4a", 0, 0, 0], ["O", "4c", 0.4605, 0.25, 0.6091], ["O", "8d", 0.1948, 0.556, 0.6924]]}}, "measured": ["Measured at an unlisted temperature: a = 5.591 Å, b = 7.602 Å and c = 5.278 Å (Marezio et al., Acta Crystallographica B 26, 2008, 1970; COD 2107086). The relaxed volume is 0.6% smaller. In the measured cell, the relaxed fractional coordinates put every atom within 0.05 Å of its measured place."], "notes_on_the_results": {"notes": ["Relaxed HoFeO₃: space group Pnma, 20 atoms in the primitive cell, 11.14 Å³ per atom, 8.01 g/cm³", "Neighbours: Ho has 8 O at 2.21 to 2.69 Å [1 more O at 3.19 Å]. Fe has 6 O (2 at 2.00, 2 at 2.01 and 2 at 2.03 Å) [FeO₆ octahedron]. O1 has 2 Fe at 2.01 Å (142° apart) and 2 Ho at 2.21 and 2.28 Å. O2 has 2 Fe at 2.00 and 2.03 Å (144° apart) and 3 Ho (1 at 2.26, 1 at 2.47 and 1 at 2.69 Å). The shortest Ho–Fe distance is 3.06 Å, Ho–Ho 3.69 Å and Fe–Fe 3.80 Å.", "Formation energy: −2.911 eV per atom, from hcp Ho (space group P6_3/mmc), Fe's fitted energy and O₂'s fitted energy.", "Magnetism: antiferromagnetic, with no net moment. Spins are opposed in all of the Fe–Fe pairs at 3.80 Å and in all at 3.83 Å. The spins form alternating (110) layers, 2.3 Å apart. The pairs that O bridges at over 140° are Fe–O–Fe at 3.80 Å (142°) and 3.83 Å (144°), all opposed. The moments within atomic spheres, whose radii are about 0.4 of each atom's shortest bond and so grow with it, are Fe ±3.93 μB. Ho's 4f moment is left out, since its 4f electrons are held in the core.", "This is the lowest state found from 18 collinear starts. On the structure relaxed from parallel spins, rougher runs with fewer k-points give the states these energies in meV per Fe, by the share of Fe–Fe pairs that are opposed: this order (all at 3.81 Å, all at 3.84 Å and none at 5.26 Å), −200; half at 3.81 Å, all at 3.84 Å and none at 5.26 Å, −172; none at 3.81 Å, all at 3.84 Å and none at 5.26 Å, −143; all at 3.81 Å, half at 3.84 Å and none at 5.26 Å, −138; parallel, 0. With each relaxed and with the full k-points, this state lies 205 meV per Fe below parallel spins. The list leaves out further states, from −136 up.", "Occupations of the d shells' natural orbitals, out of 1 for each spin, with U = 2.5 eV on Fe: Fe, majority 1.00 × 3, 0.99 × 2 and minority 0.28, 0.27, 0.10, 0.09 × 2.", "Band gap (r²SCAN+U): 2.70 eV, direct, at the zone-boundary point k = (0, 0.5, 0.5). Here k is in the reciprocal axes of the conventional cell."]}, "run_times": {"this_calculation": ["The learned potential PET-OMat, first guess at the structure, which DFT may not use (20 atoms): 7 s on 4 vCPUs (AMD EPYC).", "Our DFT code, r²SCAN+U single point, 18 runs: from 6 s (20 atoms, 36 k-points, light settings) to 2.8 min (20 atoms, 54 k-points, spin-polarised) on 4 vCPUs (AMD EPYC), summing to 10 min.", "Our DFT code, r²SCAN+U single point, 7 runs (spin-polarised): from 6 s (20 atoms, 36 k-points, light settings) to 22 s (20 atoms, 180 k-points) on 16 vCPUs (AMD EPYC), summing to 91 s.", "Our DFT code, r²SCAN+U relaxation, 3 runs (20 atoms, 54 k-points, spin-polarised): from 31 s (7 steps) to 13 min (15 steps) on 16 vCPUs (AMD EPYC), summing to 14 min.", "Our DFT code, r²SCAN+U search for the lowest filling of the orbitals (20 atoms, 18 k-points, spin-polarised, light settings): 44 s on 4 vCPUs (AMD EPYC).", "Our DFT code, r²SCAN+U relaxation, with its SCF unconverged (20 atoms, 54 k-points, spin-polarised, 8 steps): 2.2 min on 16 vCPUs (AMD EPYC).", "Our DFT code, r²SCAN+U single point with band energies, 2 runs (20 atoms, 180 k-points, spin-polarised): 20 s (bands at 5 k-points) and 34 s (bands at 102 k-points) on 16 vCPUs (AMD EPYC).", "Together these used 5.7 vCPU-hours."]}}